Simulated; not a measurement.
{"formula": "NaLaP2O7", "space_group": "Pnma", "property": "effective masses", "method": {"name": "r²SCAN without spin–orbit coupling or phonons, as the bare bands' conductivity masses, averaged over each edge's carriers at 300 K", "program": "The DFT code and BoltzTraP2 26.3.1"}, "notes": ["A carrier's mass is the harmonic mean over directions.", "The distance to the next band is the least at one k-point, among the states within 0.1 eV of the edge.", "A density-of-states mass gives the effective density of states at 300 K, and can lie under the conductivity mass where a band isn't parabolic.", "Values are capped at 50 mₑ. A heavier mass is only rough, and the interpolation's noise can make it far too light.", "The remaining notes are on the crystal's structure and ground state.", "The gap in r²SCAN is typically 20 to 30% too narrow, by our tests."], "caution": "Some of these results are doubtful; see the notes after them.", "structure": {"cell": {"a": 8.654, "b": 5.324, "c": 12.733}, "sites": [["Na", "4c", 0.1203, 0.25, 0.0792], ["La", "4c", 0.1803, 0.25, 0.764], ["P", "4c", 0.0176, 0.25, 0.3194], ["P", "4c", 0.2681, 0.25, 0.4673], ["O", "4c", 0.0866, 0.25, 0.4362], ["O", "4c", 0.2697, 0.25, 0.5856], ["O", "4c", 0.3439, 0.25, 0.1746], ["O", "8d", 0.0735, 0.0094, 0.2659], ["O", "8d", 0.1583, 0.5148, 0.9216]], "relaxed_in": "r²SCAN", "starting_structure": "a calculated one from the Materials Project"}, "values": {"electron_mass_mₑ": 28, "electron_masses_by_direction_mₑ": {"along a": 11, "along b": "over 50", "along c": "over 50"}, "electron_density_of_states_mass_mₑ": 21, "effective_density_of_conduction_states_at_300_K_per_cm3": 2.3e+21, "conduction_bottom_at": "Γ", "distance_to_the_next_conduction_band_eV": 0.0, "hole_mass_mₑ": 3.5, "hole_masses_by_direction_mₑ": {"along b": 1.3, "along c": 19, "along a": "over 50"}, "hole_density_of_states_mass_mₑ": 8.7, "effective_density_of_valence_states_at_300_K_per_cm3": 6.4e+20, "valence_top_at": "Γ", "distance_to_the_next_valence_band_eV": 0.0}, "ground_state": {"method": "r²SCAN", "program": "dft", "energy_above_hull_meV_per_atom": 0, "magnetic_order": "none"}, "notes_on_the_results": {"notes": ["Electrons, whose edge lies at Γ: 11.2 mₑ along a, 57 along b and 720 along c, with a harmonic mean of 27.7. Their density-of-states mass, with all bands and valleys, is 20.5 mₑ. At the edge's own wavevector, the next band lies 0.01 eV higher. Among the states within 0.1 eV of the edge, that vertical distance falls to zero.", "Holes, whose edge lies at Γ: 1.27 mₑ along b, 18.8 along c and 150 along a, with a harmonic mean of 3.54. Their density-of-states mass, with all bands and valleys, is 8.69 mₑ. At the edge's own wavevector, the next band lies 0.02 eV lower. Among the states within 0.1 eV of the edge, that vertical distance falls to zero."], "on_the_method": {"known_error": "We have no test on bands as narrow as its electrons' and holes', whose masses depend strongly on the functional, and whose real carriers often hop as small polarons."}}, "run_times": {"this_property": ["r²SCAN single point with band energies, 5 runs (44 atoms, 24 k-points): from 14 s (bands at 9 k-points) to 90 s (bands at 320 k-points) on 16 vCPUs (AMD EPYC), summing to 4.0 min.", "r²SCAN single point with band energies (44 atoms, 24 k-points, bands at 1 k-point): 25 s on 4 vCPUs (AMD EPYC).", "BoltzTraP2, band interpolation and Boltzmann transport (44 atoms, 34 bands, 107 irreducible k-points): 13 s on 4 vCPUs (AMD EPYC).", "Together these used 67 vCPU-minutes."]}}